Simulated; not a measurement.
{"formula": "SrCPH6I3", "space_group": "Pm", "property": "band gap", "method": {"name": "HSE06, without phonons or spin–orbit coupling, but for the values that name the coupling", "program": "dft"}, "notes": ["The change that spin–orbit coupling makes to the gap is from HSE06 made self-consistent with it.", "Coordinates of k are in the reciprocal axes of the conventional cell."], "values": {"band_gap_eV": 4.66, "gap_type": "indirect", "valence_top_at": "zone-boundary point k = (0.5, 0, −0.5)", "conduction_bottom_at": "Γ", "least_direct_gap_eV": 4.86, "least_direct_gap_at": "Γ", "band_gap_with_spin_orbit_eV": 4.51, "least_direct_gap_with_spin_orbit_eV": 4.57}, "structure": {"cell": {"a": 6.52, "b": 6.556, "c": 6.51, "beta": 93.92}, "sites": [["Sr", "1a", 0, 0, 0], ["C", "1b", 0.408, 0.5, 0.5825], ["P", "1b", 0.5967, 0.5, 0.3965], ["H", "1b", 0.4861, 0.5, 0.736], ["H", "1b", 0.5039, 0.5, 0.1968], ["H", "2c", 0.3128, 0.3638, 0.5621], ["H", "2c", 0.7231, 0.327, 0.419], ["I", "1a", 0.011, 0, 0.5025], ["I", "1a", 0.5001, 0, 0.0266], ["I", "1b", 0.9802, 0.5, 0.0019]], "relaxed_in": "r²SCAN", "starting_structure": "a calculated one from the Alexandria database"}, "ground_state": {"method": "r²SCAN", "program": "dft", "energy_above_hull_meV_per_atom": 1, "band_gap_eV": 4.14, "band_gap_with_spin_orbit_eV": 4.01, "magnetic_order": "none"}, "notes_on_the_results": {"on_the_method": {"known_error": "In our tests on ten ionic halides to which it gave 4 to 6 eV, HSE06 was 1.1 to 2.6 eV narrower than the measured band gap."}}, "run_times": {"this_property": ["HSE06 single point with band energies, 2 runs (12 atoms): 12 s (3×3×3 k-mesh, bands at 8 k-points) and 15 s (16 k-points, bands at 1 k-point) on 16 vCPUs (Intel Xeon).", "HSE06+SOC single point with band energies (12 atoms, 16 k-points, bands at 1 k-point): 80 s on 16 vCPUs (Intel Xeon).", "Together these used 29 vCPU-minutes."]}}